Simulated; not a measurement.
{"formula": "Fr2TlYbF6", "space_group": "Fm-3m", "property": "effective masses", "method": {"name": "r²SCAN without spin–orbit coupling or phonons, as the bare bands' conductivity masses, averaged over each edge's carriers at 300 K", "program": "The DFT code and BoltzTraP2 26.3.1"}, "notes": ["The distance to the next band is the least at one k-point, among the states within 0.1 eV of the edge.", "The masses are averaged over magnetic domains.", "A density-of-states mass is that of one band with both spins which would hold as many carriers.", "Spin–orbit coupling on its heavy atoms can change the masses markedly.", "The moments are held in their order, which a real crystal may have lost at 300 K. Another order, even of nearly the same energy, can halve or double a heavy mass.", "The remaining notes are on the crystal's structure and ground state.", "Nearly all the compounds of Fr from which the hull is built are copies of like elements' compounds, so a missing competing phase is likelier than usual.", "r²SCAN binds trivalent Yb too weakly, by about 0.6 eV for each Yb atom beyond its usual error, and divalent YbCl₂ by 0.4, in our tests against measurement. It also puts Yb's filled 4f levels too high, which narrows the gap of a compound of divalent Yb or closes it.", "Beside the open 4f shell of trivalent Ce, Eu or Yb, the gap in r²SCAN usually opens at the 4f levels, and was 4 to 8 times too narrow in our tests on five oxides.", "With spin–orbit coupling a gap in r²SCAN is usually too narrow, so it needn't be nearer the real one than the gap without.", "r²SCAN can choose the wrong magnetic order, or give one to a crystal that really has none."], "caution": "Some of these results are doubtful; see the notes after them.", "values": {"electron_mass_mₑ": 48, "electron_density_of_states_mass_mₑ": 18, "effective_density_of_conduction_states_at_300_K_per_cm3": 1.9e+21, "conduction_bottom_at": "X", "distance_to_the_next_conduction_band_of_its_spin_eV": 3.84, "distance_to_the_conduction_bottom_of_the_other_spin_eV": 3.87, "hole_mass_mₑ": 3.3, "hole_density_of_states_mass_mₑ": 3.5, "effective_density_of_valence_states_at_300_K_per_cm3": 1.6e+20, "valence_top_at": "L", "distance_to_the_next_valence_band_of_its_spin_eV": 0.09, "distance_to_the_valence_top_of_the_other_spin_eV": 0.33}, "structure": {"cell": {"a": 9.637}, "sites": [["Fr", "8c", 0.25, 0.25, 0.25], ["Tl", "4a", 0, 0, 0], ["Yb", "4b", 0.5, 0.5, 0.5], ["F", "24e", 0.2781, 0, 0]], "relaxed_in": "r²SCAN", "starting_structure": "a guess, made by putting other elements into another crystal's structure, with its cell estimated from like compounds, by learned potentials and a fit to DFT's volumes"}, "ground_state": {"method": "r²SCAN", "program": "dft", "energy_above_hull_meV_per_atom": 0, "magnetic_order": "ferromagnetic", "kind_of_order_is_decided_in_this_method": false}, "notes_on_the_results": {"notes": ["The gap of these bands, 1.02 eV, is well under HSE06's, 4.72, so their edges may be other states than the real ones, or have other shapes.", "The remaining notes are on the crystal's structure and ground state.", "The magnetic order is undecided, since the lowest states are too close to rank with confidence.", "A distortion to a lower symmetry shifts atoms by up to 0.02 Å, which is averaged out in the structure that is given."], "on_the_method": {"known_error": "We have no test on magnets or on bands as narrow as its electrons' and holes', whose masses depend strongly on the functional, and whose real carriers often hop as small polarons."}}, "run_times": {"this_property": ["r²SCAN single point with band energies, 5 runs (10 atoms, 6×6×6 k-mesh, spin-polarised): from 28 s (bands at 140 k-points) to 54 s (bands at 320 k-points) on 16 vCPUs (AMD EPYC), summing to 3.5 min.", "BoltzTraP2, band interpolation and Boltzmann transport (10 atoms, 5 bands, 199 irreducible k-points): 5 s on 4 vCPUs (AMD EPYC).", "Together these used 56 vCPU-minutes."]}}